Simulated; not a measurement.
{"film": "amorphous In–Ga–Zn oxide (In:Ga:Zn = 2:1:2)", "defect": "one H in an oxygen vacancy", "method": "Plane-wave PAW DFT in VASP 6.6.1, with the potentials In_d, Ga_d_GW, Zn, O and H, at 450 eV, in a periodic amorphous cell of about 72 metal atoms, made self-consistent at the one k-point (¼, ¼, ¼). Each run begins with a rough one in PBEsol, which in a charged cell gives a BRMIX warning, as it starts from neutral atoms. Every run is a single point at a structure that r²SCAN relaxed in our DFT code, in a cell that a learned potential had quenched. A defect's structure is a minimum from a search about one site. It needn't be the lowest there, nor its charge the stable one. The cell has one defect for about 100 O, and a uniform background cancels any charge. Its O are matched to the perfect film's by the least movement, which also names any vacant site, and a distance from the defect is from the nearest of that site and its H. r²SCAN and LAK are meta-GGAs, and HSE06 is a screened hybrid. A shift is a core electron's binding energy, as XPS sees it, less its element's mean in the perfect cell. An initial-state shift has no hole, and is that of the depth of r²SCAN's 1s level, for the metals too. A shift with the hole comes from the cost in total energy of taking an electron from one atom's O 1s, In 3d, Ga 2p or Zn 2p shell and out of the cell, while the valence electrons relax, without spin, and the atoms and the other core electrons are held. That cost less the 1s level's depth is set against its mean over eight O, or two atoms of that metal, drawn at random from the perfect cell, and the difference is added to the initial-state shift. A defect's cell is aligned with the perfect one on the levels of the half of the atoms that lie furthest from the defect. The atoms described are any hydroxyl's O, the nearest metal to any H on metal and, where electrons are trapped, the nearby metal or pair of metals whose spheres gain most s electrons in r²SCAN. Beside an H, those must also match the metals that hold the electrons in our DFT code. If that leaves no O or no metal, the most changed one is added, which is that within 4 Å whose 1s level the defect moves most, up or down. In, Ga and Zn count as bonded to O within 2.65, 2.35 and 2.5 Å, and to H within 2.45, 2.2 and 2.25, and H to O within 1.3.", "film's_making": "The film is modelled by 7 cubic, periodic and stoichiometric cells of 161 atoms, with no surface and no hydrogen of their own. A learned potential cooled each from a melt, at 10 K/ps from 1,900 to 700 K, at no pressure. 1 more of this film's cells was dropped for beginning to crystallise. r²SCAN relaxed the cells to zero pressure, though a cube keeps a shear stress of about 1 GPa, and aged them: it put a vacancy (neutral, and +2) or a proton at each O, or a hydride beside each metal atom, relaxed, undid that and relaxed again, and kept any form that was over 0.04 eV lower with no O–O or metal–metal bond. A wider search can still find lower ones. A sputtered or ALD film isn't made so, and its structure may differ.", "known_errors": "An initial-state shift can have the wrong sign beside a defect: in our first 450 or so defects, r²SCAN's hole added 0.4 to 1.0 eV at a hydroxyl, and took 0.3 to 1.0 eV from a metal with trapped electrons, 0.2 ± 0.1 from a hydride's metal and 0.1 ± 0.2 from an O beside a vacancy. Beside a charged defect that was alone, with no free carriers, the shifts would be roughly 0.2 eV higher for each positive charge and lower for each negative one, which can be 100% of them, and that isn't added. The few drawn atoms leave the zero of the shifts with a hole unsure by about 0.04 eV, or 8% of a shift of 0.5 eV. In five defects' cells, a cutoff of 600 eV or four k-points moved r²SCAN's shifts by at most 0.01 eV, or 2% of their mean size. Between gases, such shifts were within about 5% of those of PySCF with all electrons, though each metal had only two or three gases. No larger cell was tried, and no second code has repeated a film.", "lab_check": "Against hydroxyls' measured O 1s shifts in eight crystalline hydroxides and oxyhydroxides, r²SCAN's were 14% (0.16 eV) off on average, mostly too small, which passes our bar of 25%. LAK's and HSE06's were 12% off. In amorphous InGaZnO₄, ZnGa₂O₄ and ZnAl₂O₄, seven separations of O 1s from a metal's line, less the same in that metal's own oxide, were 92% (0.23 eV) off in r²SCAN, which misses that bar, though the sources themselves scatter by 0.1 to 0.3 eV. The shifts of metal–metal bonds in GaSe and InSe had the right sign and were 33% too small, but are too few for a test. No shift at a vacancy or a hydride was checked.", "series": "XPS shifts: single H atoms in oxygen vacancies in amorphous In–Ga–Zn oxide (In:Ga:Zn = 2:1:2)", "cell": {"name": "cell 7, site 113", "atoms_with_no_defect": "In28 Ga14 Zn28 O91", "side_Å": 12.69, "film's_density_g/cm³": 6.03}, "charge": "+1", "hydrogen_is": "H on metal", "metals_about_the_vacant_site_in_the_perfect_film": "InGaZn", "atoms_within_4_Å_of_the_defect_or_described_below,_by_their_numbers_in_this_cell,_xyz_in_Å": "the vacant site: -0.19 -0.75 0.16; H 160: 0.00 0.00 0.00; Ga 41: 1.58 -0.04 0.34; Zn 66: -0.90 0.58 -1.41; O 136: -1.76 -1.71 2.09; Zn 44: 0.25 -1.81 2.58; O 119: 2.46 -0.55 -1.20; O 116: 2.00 -0.94 1.91; O 124: -2.68 0.21 -0.87; O 113: 2.20 1.56 1.02; O 95: -0.20 -0.27 -2.94; In 21: -1.69 -3.28 0.57; O 86: -1.04 2.52 -1.65; O 123: -1.99 2.13 1.30; O 115: -0.31 -3.81 -1.04; O 91: -0.02 -3.69 2.06; Ga 36: -3.33 1.13 0.53; In 12: 1.78 0.02 -3.09; O 93: -3.43 -2.63 -0.47; Zn 67: 1.67 -3.68 -1.42; Zn 62: 2.10 0.96 3.06; In 2: -1.00 3.71 0.23; O 155: 0.32 1.52 3.65", "atoms": [{"line": "O 1s of atom 95", "is": "the most changed O within 4 Å", "neighbours_(and_how_many_O_each_metal_has)": "Zn at 1.88 Å (3 O), In at 2.01 Å (4 O), In at 2.08 Å (6 O)", "from_the_defect_Å": 2.96, "in_the_perfect_film": "Zn at 1.92 Å (4 O), In at 2.01 Å (4 O), In at 2.07 Å (6 O)", "moved_from_there_Å": 0.12, "initial-state_shift_in_r²SCAN_eV": -0.12, "of_which_the_change_from_the_perfect_film_eV": 0.17, "shift_with_the_hole_eV": {"r²SCAN": -0.06, "LAK": -0.06, "HSE06": -0.06}}, {"line": "Ga 2p of atom 41", "is": "the nearest metal to an H on metal", "neighbours": "O at 1.84, 1.85 and 1.86 Å; H at 1.62 Å; nearest metal Zn at 2.95 Å", "from_the_defect_Å": 1.62, "in_the_perfect_film": "O at 1.83, 1.86, 1.87 and 1.88 Å; nearest metal Zn at 2.98 Å", "moved_from_there_Å": 0.25, "initial-state_shift_in_r²SCAN_eV": 0.51, "of_which_the_change_from_the_perfect_film_eV": 0.41, "shift_with_the_hole_eV": {"r²SCAN": 0.4, "LAK": 0.37, "HSE06": 0.44}}], "other_atoms_within_4_Å": {"columns": "the atom (and its neighbours), its distance from the defect in Å, its initial-state shift in r²SCAN, and the change in that from the perfect film, in eV", "rows": ["Zn 66 (3 O and 1 H, was 4 O) 1.77 0.62 0.56", "O 136 (InGaZn, was InGaZn2) 2.67 -0.07 0.14", "Zn 44 (4 O) 2.68 0.55 -0.18", "O 119 (In2Ga) 2.80 0.58 0.06", "O 116 (GaZn3) 2.81 0.52 0.04", "O 124 (InGaZn) 2.83 0.21 0.14", "O 113 (Ga2Zn2) 2.88 0.28 0.13", "In 21 (5 O) 2.97 0.48 0.03", "O 86 (In2GaZn) 3.19 0.52 0.10", "O 123 (In2Ga) 3.19 0.42 0.01", "O 115 (InZn3) 3.29 0.32 0.13", "O 91 (InZn3) 3.51 0.18 0.07", "Ga 36 (4 O) 3.56 0.10 0.01", "In 12 (4 O) 3.57 0.21 0.07", "O 93 (In4) 3.81 -0.08 -0.03", "Zn 67 (4 O) 3.81 -0.05 0.06", "Zn 62 (5 O) 3.84 -0.09 0.04", "In 2 (6 O) 3.85 0.44 0.09", "O 155 (InGaZn) 3.97 -0.51 0.01"]}, "initial-state_shifts_in_r²SCAN_of_the_cell's_90_O": {"mean_change_from_the_perfect_film_of_the_12_within_4_Å_eV": 0.08, "greatest_eV": {"here": 0.84, "at_the_same_sites_in_the_perfect_film": 0.9}, "number_over_+0.8_eV": {"here": 1, "at_the_same_sites_in_the_perfect_film": 1}}, "rough_addition_to_the_shifts_beside_the_defect_if_it_were_alone,_with_no_background_or_free_carriers,_as_a_point_charge_in_the_film's_calculated_static_permittivity_eV": 0.2, "mean_seconds_for_one_hole_on_16_vCPUs,_with_the_last_two_starting_from_r²SCAN's_orbitals": {"the start in PBEsol": 496, "r²SCAN": 522, "LAK": 740, "HSE06": 2620}, "run_times": ["r²SCAN ground state, with core levels and field gradients, in VASP, 2 runs (161 atoms): 484 to 686 s each on 16 vCPUs (AMD EPYC, Intel Xeon).", "single points with a core hole in r²SCAN, then LAK, then HSE06, in VASP, 2 runs (161 atoms): 4,259 to 4,500 s each on 16 vCPUs (AMD EPYC).", "LAK ground state, with core levels and field gradients, in VASP (161 atoms): 807 s on 16 vCPUs (AMD EPYC).", "HSE06 ground state, with core levels and field gradients, in VASP (161 atoms): 2,080 s on 16 vCPUs (Intel Xeon)."]}